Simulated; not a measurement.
{"formula": "Na2SrPaF8", "space_group": "I-4m2", "property": "magnetic ground state among collinear orders", "method": {"name": "r²SCAN", "program": "dft", "known_error": "On compounds of Ce, Yb and the actinides in our tests, it told rightly whether a magnet has a net moment or is an antiferromagnet in 29 of 41, and gave moments to 30 of 43 that have no magnetic order. Its competing phases and elements may have used any of our builds. Put on one zero, their energies agreed within 0.13 meV per atom in nine of ten, but about one magnetic run in fifty ended in another state."}, "notes": ["The moments are spins alone, and a site's is that within a sphere whose radius is about 0.4 of its atom's shortest bond.", "The values with spin–orbit coupling rest on a further run, with no atom moved and the spins started along c. All the others leave it out.", "Few compounds of Pa have been made, so a missing competing phase is likelier than usual.", "A partly filled 5f shell has several states in r²SCAN, and a calculation can end in one that is up to 0.1 eV per atom above the lowest, with another gap and another ranking of the magnetic orders.", "The moments on protactinium are the spins alone, without the orbital moment, which opposes the spin and is usually as large or larger. The real moments on protactinium, and their order, may be quite different, or they may vanish.", "r²SCAN puts the filled 5f levels of protactinium too high and the empty ones too low, so the real gap may be much wider than r²SCAN's, as it was by 1.5 to 2 eV in our tests of three dioxides.", "With spin–orbit coupling a gap in r²SCAN is usually too narrow, so it needn't be nearer the real one than the gap without."], "caution": "Some of these results are doubtful; see the notes after them.", "structure": {"cell": {"a": 5.583, "c": 11.237}, "sites": [["Na", "2a", 0, 0, 0], ["Na", "2c", 0, 0.5, 0.25], ["Sr", "2b", 0, 0, 0.5], ["Pa", "2d", 0, 0.5, 0.75], ["F", "16j", 0.2379, 0.2599, 0.8689]], "relaxed_in": "r²SCAN", "starting_structure": "a calculated one from the Alexandria database"}, "values": {"magnetic_order": "ferromagnetic", "kind_of_order_is_decided_in_this_method": false, "net_moment_μB_per_formula_unit": 1.0, "magnetisation_T": 0.067, "site_moments_μB": {"Pa": 0.83}, "with_spin_orbit": {"sizes_of_spin_moments_μB": {"Pa": 0.75}, "net_spin_moment_μB_per_formula_unit": 0.91}, "without_it_on_the_same_k_points": {"sizes_of_spin_moments_μB": {"Pa": 0.83}, "net_spin_moment_μB_per_formula_unit": 1.0}}, "ground_state": {"method": "r²SCAN", "program": "dft", "energy_above_hull_meV_per_atom": 19}, "notes_on_the_results": {"notes": ["The lowest orders that were compared lie within 1 meV per magnetic atom of each other, so in this method the crystal would order only below about 10 K, if at all, unless other pairs of spins couple more strongly.", "The magnetic order is undecided, since the lowest states are too close to rank with confidence. One of them has opposed spins and no net moment, and the values are for another.", "This is the lowest state found from five collinear starts. With the full k-points, and relaxed only where that promised a gain, the best other state, in which the share of Pa–Pa pairs that are opposed is all at 5.58 Å and half at 6.87 Å, lies within 0.1 meV per Pa of it.", "A run with spin–orbit coupling can settle in several states, so it was started both afresh and from the saved density of a run without the coupling. The start from the density gives the values with the coupling, since it ended 161 meV per Pa atom below the fresh start, which had no gap, or one under 0.05 eV. These starts can't rule out a still lower state. Each run that read the density was on the DFT code, and its time includes a repeat of the run that saved it."]}}